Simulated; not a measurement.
{"formula": "RbMgAuTe2", "space_group": "Cmme", "property": "lattice thermal conductivity", "of": {"temperature_K": 300}, "method": {"name": "harmonic phonons by finite displacements in r²SCAN+rVV10", "program": "Our DFT code for the forces and phonopy 4.13 for the interpolation, with our own scripts for the force constants and sums", "known_error": "In our tests of r²SCAN, 11 of 136 crystals with a measured structure had an imaginary mode, and in 7 crystals whose lowest mode was at 20i to 73i cm⁻¹, VASP's lay within 9 cm⁻¹ of it."}, "notes": ["Wavevectors q are in the reciprocal axes of the conventional cell.", "The values leave out spin–orbit coupling.", "The remaining notes are on the crystal's structure and ground state.", "The gap in r²SCAN+rVV10 is typically 20 to 30% too narrow, by our tests.", "With spin–orbit coupling a gap in r²SCAN+rVV10 is usually too narrow, so it needn't be nearer the real one than the gap without."], "values": {"conductivity_W_per_m_K": null}, "structure": {"cell": {"a": 6.714, "b": 15.192, "c": 6.534}, "sites": [["Rb", "4g", 0, 0.25, 0.2798], ["Mg", "4a", 0.25, 0, 0], ["Au", "4d", 0, 0, 0.5], ["Te", "8m", 0, 0.1178, 0.7859]], "relaxed_in": "r²SCAN+rVV10", "starting_structure": "a calculated one from the Alexandria database"}, "ground_state": {"method": "r²SCAN+rVV10", "program": "our DFT code", "energy_above_hull_meV_per_atom": 21, "magnetic_order": "none"}, "notes_on_the_results": {"notes": ["No conductivity was calculated, since the Boltzmann equation needs every phonon to be real.", "There are imaginary modes at 4 of the 6 wavevectors that were calculated. The lowest calculated mode is 11i cm⁻¹ at q = (0, 0, 1/2). It has 100% of its kinetic energy on Au, and moves the atoms mostly along a. Au moves furthest. So the crystal would probably distort at 0 K, unless zero-point motion prevents it. Heat can make such a structure stable, which harmonic phonons can't show."]}, "run_times": {"this_property": ["Our DFT code, r²SCAN+rVV10 single point (10 atoms, 96 k-points): 11 s on 4 vCPUs (AMD EPYC).", "Our DFT code, r²SCAN+rVV10 single point, 46 runs: from 7 s (10 atoms, 96 k-points) to 44 s (20 atoms, 48 k-points) on 16 vCPUs, summing to 14 min.", "Our DFT code, r²SCAN DFPT permittivity and Born charges with their ground state (10 atoms, 48 k-points, further k-points of its own for the field's response): 14 s on 16 vCPUs (AMD EPYC).", "phonopy, phonon spectrum and thermal properties from given force constants (10 atoms): 2 s on 4 vCPUs (AMD EPYC).", "phonopy, phonon density of states from given force constants (10 atoms): 2 s on 4 vCPUs (AMD EPYC).", "Together these used 3.7 vCPU-hours."]}}